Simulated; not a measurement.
{"formula": "V2Co2GaSb", "space_group": "I-42d", "property": "effective masses", "method": {"name": "r²SCAN without spin–orbit coupling or phonons, as the bare bands' conductivity masses, averaged over each edge's carriers at 300 K", "program": "The DFT code and BoltzTraP2 26.3.1", "known_error": "We have no test on the edges of a gap that may lie between d levels, whose masses depend strongly on the functional."}, "notes": ["A carrier's mass is the harmonic mean over directions.", "The distance to the next band is the least at one k-point, among the states within 0.1 eV of the edge.", "Spin–orbit coupling on its heavy atoms can change the masses markedly.", "Spin–orbit coupling splits a degenerate valence top, and can make the holes' density-of-states mass lighter.", "The remaining notes are on the crystal's structure and ground state.", "r²SCAN puts the magnetic metals Cr, Fe and Co too low in energy beside many of their compounds, so one that has been made can seem unstable, most of all where that element is among its competing phases.", "In an intermetallic compound, boride, carbide or silicide of a transition metal, the gap in r²SCAN can be too wide as well as too narrow."], "caution": "Some of these results are doubtful; see the notes after them.", "structure": {"cell": {"a": 5.632, "c": 11.236}, "sites": [["V", "8c", 0, 0, 0.2418], ["Co", "8d", 0.2421, 0.25, 0.125], ["Ga", "4a", 0, 0, 0], ["Sb", "4b", 0, 0, 0.5]], "relaxed_in": "r²SCAN", "starting_structure": "a calculated one from the Open Quantum Materials Database"}, "values": {"electron_mass_mₑ": 0.67, "electron_masses_by_direction_mₑ": {"in the ab plane": 0.53, "along c": 1.4}, "electron_density_of_states_mass_mₑ": 1.0, "effective_density_of_conduction_states_at_300_K_per_cm3": 2.5e+19, "conduction_bottom_at": "Γ", "distance_to_the_next_conduction_band_eV": 0.0, "hole_mass_mₑ": 1.9, "hole_masses_by_direction_mₑ": {"in the ab plane": 1.7, "along c": 2.5}, "hole_density_of_states_mass_mₑ": 4.1, "effective_density_of_valence_states_at_300_K_per_cm3": 2.1e+20, "valence_top_at": "Γ", "distance_to_the_next_valence_band_eV": 0.0}, "ground_state": {"method": "r²SCAN", "program": "dft", "energy_above_hull_meV_per_atom": 82, "magnetic_order": "none"}, "notes_on_the_results": {"notes": ["Two bands meet at the valence top.", "The gap of these bands, 0.75 eV, is well under HSE06's with spin–orbit coupling, 1.33, but HSE06 can overstate the gaps of such compounds, so either may be the nearer."]}, "run_times": {"this_property": ["r²SCAN single point with band energies, 2 runs (12 atoms, 147 k-points): 26 s (bands at 38 k-points) and 31 s (bands at 82 k-points) on 4 vCPUs (AMD EPYC).", "r²SCAN single point with band energies, 4 runs (12 atoms, 147 k-points): from 24 s (bands at 208 k-points) to 42 s (bands at 320 k-points) on 16 vCPUs (AMD EPYC), summing to 2.0 min.", "BoltzTraP2, band interpolation and Boltzmann transport (12 atoms, 12 bands, 544 irreducible k-points): 25 s on 4 vCPUs (Intel Xeon).", "Together these used 38 vCPU-minutes."]}}